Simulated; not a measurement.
{"formula": "K2AuAs", "space_group": "Cmcm", "property": "Bader charges", "method": {"name": "r²SCAN+rVV10, with Bader's analysis of the density", "program": "our DFT code", "known_error": "In our tests on over 100 crystals, our DFT code's and VASP's mean charges of an element differed by 0.01 e in the median, and by about 0.3 e at most, in perchlorates, where our DFT code's match a calculation with all the electrons."}, "notes": ["A Bader charge is not an oxidation state: in a salt it's usually smaller, and in an alloy it also counts how the atoms share the space.", "Our own script averages the atoms' charges, and gives any maximum of the density on a bond between two like atoms of a non-metal or metalloid to those atoms.", "The values leave out spin–orbit coupling.", "The remaining notes are on the crystal's structure and ground state.", "The gap in r²SCAN+rVV10 is typically 20 to 30% too narrow, by our tests.", "With spin–orbit coupling a gap in r²SCAN+rVV10 is usually too narrow, so it needn't be nearer the real one than the gap without."], "values": {"mean_charges_e": {"K": 0.75, "Au": -0.55, "As": -0.96}, "mean_basin_volumes_Å3": {"K": 22.3, "Au": 32.5, "As": 37.3}}, "structure": {"cell": {"a": 9.845, "b": 7.572, "c": 6.14}, "sites": [["K", "8g", 0.172, 0.3485, 0.25], ["Au", "4a", 0, 0, 0], ["As", "4c", 0, 0.7389, 0.25]], "relaxed_in": "r²SCAN+rVV10", "starting_structure": "a calculated one, made by putting other elements into a structure from the Materials Project or the Crystallography Open Database and relaxing it with the learned potential PET-OMat"}, "ground_state": {"method": "r²SCAN+rVV10", "program": "our DFT code", "energy_above_hull_meV_per_atom": 0, "magnetic_order": "none"}, "run_times": {"this_property": ["Our DFT code, r²SCAN+rVV10 single point with Bader charges (8 atoms, 150 k-points): 17 s on 4 vCPUs (Intel Xeon)."]}}